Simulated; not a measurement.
{"series": "MoBr2* → MoBr* + Br* on tetragonal MoSi₂(112)", "what_changes": "the layer that covers the face", "about": "These values are gathered from the members' own records, and the series may have further members that aren't given here. A pair of members is compared in the methods that have both. The methods disagree on it if two put it in opposite orders, each by more than any stated margin, and it's otherwise too close to tell if one is within that margin. Signs are counted likewise. A percentage is null where the mean size is within the margin. Agreement between methods doesn't show that they're right.", "quantities": [{"quantity": "the top above the reactants, in eV", "methods_and_checks": ["Plane-wave PAW DFT. rev-vdW-DF2 made the structures and vibrations, from starts that learned potentials proposed, and r²SCAN+rVV10, optB88-vdW and RPBE are single points on those structures. optB88-vdW is close kin to rev-vdW-DF2, so their agreement shows little. RPBE has no dispersion, so it binds large fragments too weakly, to the slab and to each other. A star marks what is adsorbed. Energies are electronic, with no zero-point energy unless they say so. PET-MAD ran with D3 dispersion. A covered cell keeps its whole layer, and no barrier to getting through that is counted. Against 15 barriers of small molecules on Ru, Rh, Ir and NiAl, derived from measurements (three are those of functionals that match molecular beams, one of them RPBE), the mean absolute error was 0.41 eV (46% of the mean size) in rev-vdW-DF2, 0.50 (55%) in r²SCAN+rVV10, 0.35 (39%) in optB88-vdW and 0.16 (18%) in RPBE. On average rev-vdW-DF2 put the 7 from the gas 0.56 eV (77%) too low, the 5 splittings on the surface 0.29 eV (31%) too low and the 3 recombinations 0.28 eV (22%) too high. In rev-vdW-DF2, 29 differences between them of over 0.2 eV (0.87 on average) were 58% off, and 86% had the right sign. So rev-vdW-DF2 missed our pass mark (0.2 eV and 25%, with differences under 50% off and 85% right in sign). RPBE met it. Trends between faces are barely tested. No measured case had a halogen, a precursor or a large ligand, or was on Mo or a silicide. That check is of clean faces. Among spectators only two values were checked, water's binding among O on Ru and CO's barrier to burning among O on Rh (with 0.44 of a layer, against the measured 0.5), and the mean absolute error was 0.18 eV (20% of the mean size) in rev-vdW-DF2, 0.33 (37%) in r²SCAN+rVV10, 0.18 (21%) in optB88-vdW and 0.27 (30%) in RPBE. These are too few for a pass."], "members": [{"member": "none", "rev-vdW-DF2": 0.53, "r²SCAN+rVV10": 0.64, "optB88-vdW": 0.51, "RPBE": 0.52}, {"member": "O*, 15 in the cell, or 12.1 a nm²", "note": "Its own record lists doubts. ", "rev-vdW-DF2": 0.78, "r²SCAN+rVV10": 0.83, "optB88-vdW": 0.8, "RPBE": 0.9}], "agreement": {"margin": 0.05, "all methods but RPBE": {"on_each_member's_sign": {"agree": 2, "disagree": 0}, "on_each_pair's_order": {"agree": 1, "disagree": 0}}, "all methods": {"on_each_member's_sign": {"agree": 2, "disagree": 0}, "on_each_pair's_order": {"agree": 1, "disagree": 0}}, "r²SCAN+rVV10 against rev-vdW-DF2": {"on_each_member's_sign": {"agree": 2, "disagree": 0}, "on_each_pair's_order": {"agree": 1, "disagree": 0}, "mean_difference": 0.08, "mean_absolute_difference_as_percent_of_the_mean_size": 12.2, "mean_absolute_difference_in_changes_between_members_as_percent_of_their_mean_size": 24.0}, "optB88-vdW against rev-vdW-DF2": {"on_each_member's_sign": {"agree": 2, "disagree": 0}, "on_each_pair's_order": {"agree": 1, "disagree": 0}, "mean_difference": 0.0, "mean_absolute_difference_as_percent_of_the_mean_size": 3.1, "mean_absolute_difference_in_changes_between_members_as_percent_of_their_mean_size": 16.0}, "RPBE against rev-vdW-DF2": {"on_each_member's_sign": {"agree": 2, "disagree": 0}, "on_each_pair's_order": {"agree": 1, "disagree": 0}, "mean_difference": 0.055, "mean_absolute_difference_as_percent_of_the_mean_size": 9.9, "mean_absolute_difference_in_changes_between_members_as_percent_of_their_mean_size": 52.0}}}]}